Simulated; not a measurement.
{"formula": "Sn2As2Te5", "space_group": "P-3m1", "property": "infrared spectrum", "method": {"name": "r²SCAN+rVV10, from the harmonic vibrations at Γ and the Born charges, with the response to a field in r²SCAN", "program": "dft", "known_error": "In our tests of r²SCAN on 200 measured infrared and Raman lines of 41 crystals, half of the frequencies were within 1.6% and nine in ten within 7%, soft ones worst, but no intensity was compared with a measurement."}, "notes": ["By symmetry, the optical modes are 4A1g + 4Eg, seen in Raman spectra alone; and 4A2u + 4Eu, seen in infrared spectra alone.", "Only a few kinds of bond are examined in naming a mode's motion, so it may also stretch others.", "The lines are at their harmonic, transverse frequencies, and a negative one is imaginary. Stability away from Γ wasn't calculated. Intensities are areas, averaged over directions and for a mole of the formula as it's written. A relative one has the largest as 100, and is null where symmetry forbids the line. Brackets give the direction of the field that is absorbed. Only the main shares of the kinetic energy are given.", "The remaining notes are on the crystal's structure and ground state.", "With spin–orbit coupling a gap in r²SCAN+rVV10 is usually too narrow, so it needn't be nearer the real one than the gap without."], "caution": "Some of these results are doubtful; see the notes after them.", "values": {"infrared_active_lines": 8, "strongest_line_cm-1": null}, "structure": {"cell": {"a": 4.239, "c": 17.031}, "sites": [["Sn", "2d", "1/3", "2/3", 0.1148], ["As", "2c", 0, 0, 0.3325], ["Te", "1a", 0, 0, 0], ["Te", "2d", "1/3", "2/3", 0.419], ["Te", "2d", "1/3", "2/3", 0.7739]], "relaxed_in": "r²SCAN+rVV10", "starting_structure": "a calculated one, made by putting other elements into a structure from the Materials Project or the Crystallography Open Database and relaxing it with the learned potential PET-OMat"}, "ground_state": {"method": "r²SCAN+rVV10", "program": "dft", "energy_above_hull_meV_per_atom": 34, "magnetic_order": "none"}, "notes_on_the_results": {"notes": ["In r²SCAN+rVV10 the least direct gap is only 0.18 eV, under our limit of 0.3 eV, below which the response to a field may not be converged. So the spectrum's numbers are only as calculated, and the instability is unsure too. None but the number of lines counts as a value.", "The mode at 54i cm⁻¹ would give the strongest line if its frequency were real.", "The Born charges, as means over directions and each element's atoms, are 7.29 for Sn, 10.73 for As and −7.21 for Te. A line's dipole needn't follow from the mean Born charges, since their principal values run from 4.53 to 13.84 for As and from −8.94 to −0.90 for Te.", "An imaginary frequency means that in r²SCAN+rVV10 the crystal would distort along that vibration. Moving the atoms along the vibration at 54i cm⁻¹ would lower the space group to Cm or C2, or further, depending on how its components are combined.", "Spin–orbit coupling closes the gap in r²SCAN+rVV10, so these values, which leave it out, may be far off.", "The remaining notes are on the crystal's structure and ground state.", "In r²SCAN+rVV10, a gap as narrow as this crystal's is often half the real one, or less."]}, "run_times": {"this_property": ["r²SCAN+rVV10 finite-difference Γ-point phonons with their ground state (9 atoms, 225 k-points): 56 s on 16 vCPUs (AMD EPYC).", "r²SCAN DFPT permittivity and Born charges with their ground state (9 atoms, 225 k-points, 1,764-point k-mesh for the density and further k-points of its own for the field's response): 12 min on 16 vCPUs (Intel Xeon).", "Together these used 3.4 vCPU-hours."]}}